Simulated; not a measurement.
{"formula": "Mg2CdO3", "space_group": "Cc", "property": "orbital make-up of the electronic states", "method": {"name": "r²SCAN, with Löwdin's projections of the states", "program": "our DFT code", "known_error": "In our tests on 61 crystals, our DFT code and VASP agreed within 0.05 eV on a centre and 1 point on a share nine times in ten, but another choice of orbitals often changes a share by 10 to 60% of itself, and typically moves a centre by 0.1 eV, or by 0.3 for an early metal's d and 0.7 for a metal's p."}, "notes": ["Our DFT code projects the states on free atoms' orbitals, made orthogonal by Löwdin's method, and our own script averages over energy, so counts and shares are approximate.", "A shell's centre is the mean energy of the middle 80% of its filled states, over all its element's atoms, and its marks are the means around their 10% and 90% points. Its count includes its share of the bonds, so a formally empty shell has one too.", "What a shell has below the lowest energy that is counted, as in the 2s bands of N, O and F, is left out, so its count can be short.", "In our tests against measurement (in arXiv:1505.05245 and arXiv:2007.11150), r²SCAN put the d states of Zn and Cd 1.6 to 3.2 eV too high.", "Energies are from the valence-band top, and states are counted down to −12 eV, or −17 for Cd 4d. A shell may have gaps between its marks, so its centre is a mean and needn't be a level. Weight in a distant band can pull a mark far out, and the centre too.", "The shares of the highest filled and the lowest empty state are means over any states that are degenerate with them. Those within 0.3 eV can differ, since a flatter band nearby can outweigh that state.", "The remaining notes are on the crystal's structure and ground state.", "The gap of an oxide of Zn, Cd, In or tetravalent Sn in r²SCAN is often half the real one."], "caution": "Some of these results are doubtful; see the notes after them.", "structure": {"cell": {"a": 5.773, "b": 10.069, "c": 5.73, "beta": 108.78}, "sites": [["Mg", "4a", 0, 0.0827, 0], ["Mg", "4a", 0.0006, 0.2448, 0.4994], ["Cd", "4a", 0.0028, 0.4135, 0.0071], ["O", "4a", 0.3568, 0.0992, 0.1043], ["O", "4a", 0.362, 0.2666, 0.6335], ["O", "4a", 0.4041, 0.4187, 0.1359]], "relaxed_in": "r²SCAN", "starting_structure": "a calculated one from the Alexandria database"}, "values": {"filled_shells": {"Cd 4d": {"electrons_per_atom": 10.0, "centre_eV": -6.16, "lower_mark_eV": -6.4, "upper_mark_eV": -4.7}, "O 2p": {"electrons_per_atom": 5.5, "centre_eV": -1.47, "lower_mark_eV": -3.4, "upper_mark_eV": -0.4}}, "shares_within_0.3_eV_of_the_valence_band_top_percent": {"O 2p": 90, "Cd 4d": 7, "the rest": 3}, "shares_within_0.3_eV_of_the_conduction_band_bottom_percent": {"O 2p": 13, "the rest": 87}, "shares_of_the_highest_filled_state_percent": {"O 2p": 90, "Cd 4d": 8, "the rest": 2}, "shares_of_the_lowest_empty_state_percent": {"O 2p": 9, "the rest": 91}}, "ground_state": {"method": "r²SCAN", "program": "our DFT code", "energy_above_hull_meV_per_atom": 126, "magnetic_order": "none"}, "notes_on_the_results": {"notes": ["The rest of the states lies in shells that aren't named, such as most elements' outer s, or in no orbital, as between the atoms. At the conduction-band bottom it is so large that the named shells are a poor description. Most metals' empty p shells aren't projected on, so their neighbours' counts and shares take in part of that weight.", "The remaining notes are on the crystal's structure and ground state.", "Another structure of this formula, one from OQMD in space group P-3m1, lies 72 meV per atom below the crystal."]}, "run_times": {"this_property": ["Our DFT code, r²SCAN single point with density of states (12 atoms, 5×5×5 k-mesh, 1,440-point k-mesh for the density of states): 37 s on 16 vCPUs (AMD EPYC)."]}}